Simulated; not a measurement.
{"series": "on a free monolayer of h-BN: HfL₄ dissociates at its bond to L", "what_changes": "the ligand L", "about": "These values are gathered from the members' own records, and the series may have further members that aren't given here. A pair of members is compared in the methods that have both. The methods disagree on it if two put it in opposite orders, each by more than any stated margin, and it's otherwise too close to tell if one is within that margin. Signs are counted likewise. A percentage is null where the mean size is within the margin. Agreement between methods doesn't show that they're right.", "quantities": [{"quantity": "the adsorption energy, in eV", "methods_and_checks": ["Plane-wave PAW DFT on slabs in VASP 6.6.1, with no zero-point terms. A learned potential proposed the structures, r²SCAN+rVV10 converged them, and any other method is a single point on those. This sort of step missed our check against measurements. Against 2 measured activation energies of water's and methanol's sticking on Si(001), with zero-point terms added, r²SCAN+rVV10 was off by 0.45 eV on average (123% of their mean size), and too low in each. On the same structures the error was 0.27 eV (74%) in HSE06-D3(BJ), 0.33 eV (92%) in rev-vdW-DF2, 0.15 eV (40%) in RPBE. An apparent activation energy of sticking is only a rough measure of the saddle's energy from the gas. No precursor was checked. These checks, and any counts of repeated searches, are from calculations in our DFT code, another code. On our DFT code's structures for 81 cases, VASP's barriers and energies differed from that code's by a mean 0.016 eV in r²SCAN+rVV10 (1.4% of their mean size), by 0.009 eV or less in HSE06-D3(BJ) and RPBE (under 1%), and by 0.031 eV in rev-vdW-DF2 (3%). In the 38 quickest of 64 cases that were repeated whole, r²SCAN+rVV10's values differed by a median 0.013 eV (1%). But three of those searches ended with another path or site, and had values up to fourfold, or 1.5 eV, apart. RPBE has no dispersion term, so can put a state that dispersion binds, as it does a large adsorbed molecule, far too high. The methods' agreement is therefore also counted without it."], "members": [{"member": "Cl", "note": "Its own record lists a doubt.", "r²SCAN+rVV10": -0.41, "HSE06-D3(BJ)": -0.52, "rev-vdW-DF2": -0.4, "RPBE": 0.26}, {"member": "NMe₂", "r²SCAN+rVV10": -0.66, "HSE06-D3(BJ)": -0.68, "rev-vdW-DF2": -0.61, "RPBE": 0.92}], "agreement": {"margin": 0.03, "all methods but RPBE": {"on_each_member's_sign": {"agree": 2, "disagree": 0}, "on_each_pair's_order": {"agree": 1, "disagree": 0}}, "all methods": {"on_each_member's_sign": {"agree": 0, "disagree": 2}, "on_each_pair's_order": {"agree": 0, "disagree": 1}}, "HSE06-D3(BJ) against r²SCAN+rVV10": {"on_each_member's_sign": {"agree": 2, "disagree": 0}, "on_each_pair's_order": {"agree": 1, "disagree": 0}, "mean_difference": -0.065, "mean_absolute_difference_as_percent_of_the_mean_size": 12.1, "mean_absolute_difference_in_changes_between_members_as_percent_of_their_mean_size": 36.0}, "rev-vdW-DF2 against r²SCAN+rVV10": {"on_each_member's_sign": {"agree": 2, "disagree": 0}, "on_each_pair's_order": {"agree": 1, "disagree": 0}, "mean_difference": 0.03, "mean_absolute_difference_as_percent_of_the_mean_size": 5.6, "mean_absolute_difference_in_changes_between_members_as_percent_of_their_mean_size": 16.0}, "RPBE against r²SCAN+rVV10": {"on_each_member's_sign": {"agree": 0, "disagree": 2}, "on_each_pair's_order": {"agree": 0, "disagree": 1}, "mean_difference": 1.12, "mean_absolute_difference_as_percent_of_the_mean_size": 210.3, "mean_absolute_difference_in_changes_between_members_as_percent_of_their_mean_size": 364.0}}}, {"quantity": "the reaction energy, in eV", "methods_and_checks": ["Plane-wave PAW DFT on slabs in VASP 6.6.1, with no zero-point terms. A learned potential proposed the structures, r²SCAN+rVV10 converged them, and any other method is a single point on those. This sort of step missed our check against measurements. Against 2 measured activation energies of water's and methanol's sticking on Si(001), with zero-point terms added, r²SCAN+rVV10 was off by 0.45 eV on average (123% of their mean size), and too low in each. On the same structures the error was 0.27 eV (74%) in HSE06-D3(BJ), 0.33 eV (92%) in rev-vdW-DF2, 0.15 eV (40%) in RPBE. An apparent activation energy of sticking is only a rough measure of the saddle's energy from the gas. No precursor was checked. These checks, and any counts of repeated searches, are from calculations in our DFT code, another code. On our DFT code's structures for 81 cases, VASP's barriers and energies differed from that code's by a mean 0.016 eV in r²SCAN+rVV10 (1.4% of their mean size), by 0.009 eV or less in HSE06-D3(BJ) and RPBE (under 1%), and by 0.031 eV in rev-vdW-DF2 (3%). In the 38 quickest of 64 cases that were repeated whole, r²SCAN+rVV10's values differed by a median 0.013 eV (1%). But three of those searches ended with another path or site, and had values up to fourfold, or 1.5 eV, apart. RPBE has no dispersion term, so can put a state that dispersion binds, as it does a large adsorbed molecule, far too high. The methods' agreement is therefore also counted without it."], "members": [{"member": "Cl", "note": "Its own record lists a doubt.", "r²SCAN+rVV10": 2.13, "HSE06-D3(BJ)": 2.09, "rev-vdW-DF2": 2.0, "RPBE": 3.34}, {"member": "NMe₂", "r²SCAN+rVV10": 0.91, "HSE06-D3(BJ)": 0.92, "rev-vdW-DF2": 0.78, "RPBE": 3.08}], "agreement": {"margin": 0.03, "all methods but RPBE": {"on_each_member's_sign": {"agree": 2, "disagree": 0}, "on_each_pair's_order": {"agree": 1, "disagree": 0}}, "all methods": {"on_each_member's_sign": {"agree": 2, "disagree": 0}, "on_each_pair's_order": {"agree": 1, "disagree": 0}}, "HSE06-D3(BJ) against r²SCAN+rVV10": {"on_each_member's_sign": {"agree": 2, "disagree": 0}, "on_each_pair's_order": {"agree": 1, "disagree": 0}, "mean_difference": -0.015, "mean_absolute_difference_as_percent_of_the_mean_size": 1.6, "mean_absolute_difference_in_changes_between_members_as_percent_of_their_mean_size": 4.1}, "rev-vdW-DF2 against r²SCAN+rVV10": {"on_each_member's_sign": {"agree": 2, "disagree": 0}, "on_each_pair's_order": {"agree": 1, "disagree": 0}, "mean_difference": -0.13, "mean_absolute_difference_as_percent_of_the_mean_size": 8.6, "mean_absolute_difference_in_changes_between_members_as_percent_of_their_mean_size": 0.0}, "RPBE against r²SCAN+rVV10": {"on_each_member's_sign": {"agree": 2, "disagree": 0}, "on_each_pair's_order": {"agree": 1, "disagree": 0}, "mean_difference": 1.69, "mean_absolute_difference_as_percent_of_the_mean_size": 111.2, "mean_absolute_difference_in_changes_between_members_as_percent_of_their_mean_size": 78.7}}}]}